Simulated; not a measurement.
{"material": "Pt₃Sn(111) on TiO₂-ended SrTiO₃(001) (cubic perovskite structure)", "family": "metal films on oxides and halides", "design": {"metal": "Pt3Sn(111)", "substrate": "SrTiO3(001):TiO2"}, "interface": "Pt₃Sn(111) on TiO₂-ended SrTiO₃(001) (cubic perovskite structure)", "metal_structure": "L1₂", "model": "A clean film on a clean face, at 0 K. It is strained to a common cell with at least six of its atoms to a layer, and never to a smaller one or a multiple of that, even where the two lattices match, so it usually meets the face at many different sites. The work of adhesion is the work to part them, or twice the metal's surface energy if that is less. The contact angle follows from it by the Young–Dupré equation.", "method": "r²SCAN+rVV10 with PAW at 450 eV, in the DFT code. The learned potential PET-MAD searched for the face's reconstruction and the film's placing, and DFT relaxed the lowest that it found, with the ceramic's lower half held and the film's outer layers rigid. There is no dipole correction. Each material's crystal and surface energy, and an insulator's band edges, were calculated once beforehand, and aren't among this design's timed runs.", "check_against_measurements": {"summary": "The work of adhesion was compared with published wetting, mostly read at second hand (Harding 1970, Ogino 1973, Li 1992, Gladkikh 2015, and others). Nearly all is of liquid drops, whose works were divided by 0.78, the median ratio of the liquids' measured tensions to the calculated surface energies. On 46 pairs, changes were 0.73 J/m² off, against 0.84 for predicting none, but changes of substrate alone were no better than predicting none, and Fe, Co and Ni on silica came out about 1 J/m² too low. So the least change is supported only for a change of metal. A single contact angle, fitted to all pairs, does better, at 0.60. Pairs that reacted in the laboratory were left out, though some are allowed here, such as Ti on MgO. The angle was not scored, and the height and the barrier are unchecked. Three pairs that were found later, on Y₂O₃ and BaTiO₃, were missed by 0.4 to 0.6 J/m², and leave those figures nearly as they are. Only 16 of the listed crystals were compared, so the rest are unchecked, as are films of Sb, Bi and compounds.", "properties": {"work of adhesion": {"bar": "missed, with an error in a change of 0.73 J/m² where at most 0.45 was allowed, and 73% of signs right where 80% were needed", "least_change_taken_as_resolved": "0.8 J/m²"}}, "failed": {"a work of adhesion's change between two substrates": "an error in a change of 0.68 J/m², against a bar of 0.45 and 0.60 for predicting no change"}}, "known_limit": "The work to part is the strained film's, while the metal's surface energy is the unstrained one. The contact angle, the cap on the work of adhesion and any interface energy therefore mix the two, and may be biased where the strain changes the film's area by over 5%, as it does in this cell. The size of that bias wasn't calculated.", "warnings": ["A barrier below about 1 eV may be no barrier at all, since r²SCAN's Fermi level stops near its own conduction edge, which lies up to 0.8 eV below HSE06's.", "There is no Hubbard U, and no spin unless the metal is a magnet, so electrons that pass to the oxide's cations are poorly described.", "The film is perfectly ordered, and none of its elements is let gather at a face. Its contact angle is only formal."], "work_of_adhesion_J_per_m2": 1.1, "work_to_part_J_per_m2": 1.1, "work_to_part_before_sides_relax_J_per_m2": 1.51, "work_to_part_by_PET_MAD_J_per_m2": 0.52, "given_back_as_sides_relax_J_per_m2": {"film": 0.04, "ceramic": 0.37}, "contact_angle_degrees": 111, "metal_surface_energy_J_per_m2": 1.71, "ceramic_surface_energy_mean_of_both_faces_J_per_m2": 1.43, "first_layer_above_highest_ceramic_atom_angstrom": 2.54, "first_layer_to_nearest_ceramic_atom": {"Pt–Sr": {"least_angstrom": 4.88, "mean_angstrom": 5.08, "film_atoms": 9, "film_atoms_near_the_least": 7, "near_means_within_angstrom": 0.35}, "Pt–O": {"least_angstrom": 2.95, "mean_angstrom": 3.24, "film_atoms": 9, "film_atoms_near_the_least": 5, "near_means_within_angstrom": 0.35}, "Pt–Ti": {"least_angstrom": 2.89, "mean_angstrom": 3.31, "film_atoms": 9, "film_atoms_near_the_least": 4, "near_means_within_angstrom": 0.35}, "Sn–Sr": {"least_angstrom": 4.36, "mean_angstrom": 4.57, "film_atoms": 3, "film_atoms_near_the_least": 2, "near_means_within_angstrom": 0.35}, "Sn–O": {"least_angstrom": 2.09, "mean_angstrom": 2.46, "film_atoms": 3, "film_atoms_near_the_least": 2, "near_means_within_angstrom": 0.35}, "Sn–Ti": {"least_angstrom": 3.13, "mean_angstrom": 3.17, "film_atoms": 3, "film_atoms_near_the_least": 3, "near_means_within_angstrom": 0.35}}, "in_the_top_angstrom_of_a_cell_of_the_bare_face": "2 O and 1 Ti", "area_angstrom2": 75.9, "film_principal_strains": [-0.0281, -0.0647], "angle_as_laid_between_film_shortest_in_plane_bond_and_face_shortest_repeat_degrees": 14.0, "k_mesh": [5, 2, 1], "electron_barrier_with_HSE06_edges_eV": 0.82, "ceramic_HSE06_gap_on_its_mesh_eV": 3.36, "barrier_range_over_the_middle_atoms_eV": 0.28, "barrier_definition": "The bulk's HSE06 conduction edge, lined up on the electrostatic potential at the slab's middle atoms, less the slab's r²SCAN+rVV10 Fermi level. The range is the span of those atoms' line-ups. That span is between single sites of a thin, relaxed slab, and isn't the mean's error. In 173 test designs the innermost atoms alone moved the mean by at most about 0.25 eV.", "bulk_HSE06_and_r2SCAN_edges_seconds_on_16_CPUs": 19, "crystals": ["Pt₃Sn is indexed in Pm-3m, with a = 4.010 Å, as DFT relaxed it. It started from the Crystallography Open Database's entry 1523555, which PET-MAD relaxed first."], "structure_relaxed_by_PET_MAD": {"cell_angstrom": [[3.897, 3.897, 0.0], [-11.691, 7.794, 0.0], [0.0, 0.0, 30.874]], "elements": ["Sr", "Sr", "Sr", "Sr", "Sr", "O", "O", "O", "O", "O", "Ti", "Ti", "Ti", "Ti", "Ti", "O", "O", "O", "O", "O", "O", "O", "O", "O", "O", "Sr", "Sr", "Sr", "Sr", "Sr", "O", "O", "O", "O", "O", "Ti", "Ti", "Ti", "Ti", "Ti", "O", "O", "O", "O", "O", "O", "O", "O", "O", "O", "Sr", "Sr", "Sr", "Sr", "Sr", "O", "O", "O", "O", "O", "Ti", "Ti", "Ti", "Ti", "Ti", "O", "O", "O", "O", "O", "O", "O", "O", "O", "O", "Pt", "Pt", "Pt", "Pt", "Pt", "Pt", "Pt", "Pt", "Pt", "Sn", "Sn", "Sn", "Pt", "Pt", "Pt", "Pt", "Pt", "Pt", "Pt", "Pt", "Pt", "Sn", "Sn", "Sn", "Pt", "Pt", "Pt", "Pt", "Pt", "Pt", "Pt", "Pt", "Pt", "Sn", "Sn", "Sn", "Pt", "Pt", "Pt", "Pt", "Pt", "Pt", "Pt", "Pt", "Pt", "Sn", "Sn", "Sn"], "positions_angstrom": [[-7.793, 7.795, 5.688], [-3.896, 3.898, 5.688], [-3.896, 7.795, 5.688], [-11.69, 7.795, 5.688], [0.001, 3.898, 5.688], [-5.846, 9.743, 5.5], [-1.949, 5.846, 5.5], [-5.846, 5.846, 5.5], [1.948, 1.948, 5.5], [-1.949, 1.948, 5.5], [-5.844, 9.743, 7.4], [-1.947, 5.846, 7.4], [-5.844, 5.846, 7.4], [-9.741, 9.743, 7.4], [-1.947, 1.949, 7.4], [-7.794, 9.743, 7.446], [-3.897, 5.846, 7.446], [-7.794, 5.846, 7.446], [0.0, 1.949, 7.446], [0.0, 5.846, 7.446], [-5.844, 7.794, 7.447], [-1.947, 3.897, 7.447], [-5.844, 3.897, 7.447], [-9.741, 7.794, 7.447], [1.95, 3.897, 7.447], [-7.794, 7.794, 9.417], [-3.897, 3.897, 9.417], [-3.897, 7.794, 9.417], [0.0, 0.0, 9.417], [0.0, 3.897, 9.417], [-5.846, 9.743, 9.417], [-1.949, 5.846, 9.417], [-5.846, 5.846, 9.417], [1.948, 1.948, 9.417], [-1.949, 1.948, 9.417], [-5.841, 9.759, 11.351], [-1.97, 5.831, 11.317], [-5.861, 5.856, 11.343], [1.959, 1.961, 11.335], [-1.944, 1.943, 11.348], [-7.797, 9.741, 11.387], [-3.902, 5.834, 11.345], [-7.792, 5.846, 11.354], [0.005, 1.956, 11.342], [0.001, 5.835, 11.398], [-5.84, 7.792, 11.34], [-1.957, 3.892, 11.337], [-5.852, 3.892, 11.399], [-9.742, 7.793, 11.393], [1.957, 3.901, 11.359], [-7.702, 7.822, 13.391], [-3.946, 3.849, 13.288], [-3.939, 7.775, 13.351], [-7.763, 11.783, 13.389], [-0.029, 3.866, 13.355], [-5.816, 9.662, 13.338], [-1.996, 5.78, 13.294], [-5.846, 5.914, 13.343], [1.882, 1.992, 13.332], [-1.869, 1.977, 13.348], [-5.751, 9.91, 15.221], [-2.087, 5.722, 15.132], [-5.867, 5.665, 15.241], [-9.595, 9.849, 15.184], [-2.138, 1.932, 15.253], [-7.771, 9.881, 15.167], [-3.915, 5.857, 15.163], [-7.787, 5.754, 15.194], [0.053, 1.796, 15.471], [-0.029, 5.869, 15.13], [-6.011, 7.814, 15.468], [-1.934, 3.889, 15.224], [-5.828, 3.86, 15.142], [-9.604, 7.818, 15.124], [1.878, 3.915, 15.18], [3.311, 7.988, 18.284], [-7.141, 10.527, 18.14], [-1.943, 9.318, 18.159], [0.692, 8.488, 18.251], [-5.856, 14.924, 18.187], [-4.571, 9.727, 18.112], [1.564, 5.912, 18.163], [-5.053, 12.392, 18.159], [0.152, 11.106, 18.28], [-1.156, 6.655, 18.09], [-7.685, 13.06, 17.498], [-2.545, 11.778, 17.491], [0.27, 6.961, 20.644], [-6.221, 13.473, 20.654], [-4.93, 8.302, 20.663], [-2.296, 7.698, 20.654], [2.898, 6.382, 20.67], [-3.614, 12.869, 20.644], [2.174, 8.979, 20.7], [-8.188, 11.573, 20.66], [-3.018, 10.291, 20.68], [-0.402, 9.615, 20.525], [0.928, 4.402, 20.519], [-5.596, 10.89, 20.384], [1.128, 10.087, 23.059], [-9.264, 12.685, 23.059], [-4.068, 11.386, 23.059], [-0.171, 5.54, 23.059], [-6.666, 12.035, 23.059], [-1.47, 10.736, 23.059], [-0.82, 8.138, 23.059], [-7.316, 14.634, 23.059], [-6.016, 9.437, 23.059], [1.778, 7.489, 23.059], [-4.717, 13.984, 23.059], [-3.418, 8.788, 23.059], [3.293, 7.922, 25.374], [-7.099, 10.52, 25.374], [-1.903, 9.221, 25.374], [0.695, 8.571, 25.374], [-5.8, 15.066, 25.374], [-4.501, 9.87, 25.374], [1.345, 5.973, 25.374], [-5.15, 12.468, 25.374], [0.046, 11.169, 25.374], [-1.253, 6.623, 25.374], [-7.748, 13.118, 25.374], [-2.552, 11.819, 25.374]]}, "structure_relaxed_by_DFT": {"cell_angstrom": [[3.897, 3.897, 0.0], [-11.691, 7.794, 0.0], [0.0, 0.0, 30.874]], "elements": ["Sr", "Sr", "Sr", "Sr", "Sr", "O", "O", "O", "O", "O", "Ti", "Ti", "Ti", "Ti", "Ti", "O", "O", "O", "O", "O", "O", "O", "O", "O", "O", "Sr", "Sr", "Sr", "Sr", "Sr", "O", "O", "O", "O", "O", "Ti", "Ti", "Ti", "Ti", "Ti", "O", "O", "O", "O", "O", "O", "O", "O", "O", "O", "Sr", "Sr", "Sr", "Sr", "Sr", "O", "O", "O", "O", "O", "Ti", "Ti", "Ti", "Ti", "Ti", "O", "O", "O", "O", "O", "O", "O", "O", "O", "O", "Pt", "Pt", "Pt", "Pt", "Pt", "Pt", "Pt", "Pt", "Pt", "Sn", "Sn", "Sn", "Pt", "Pt", "Pt", "Pt", "Pt", "Pt", "Pt", "Pt", "Pt", "Sn", "Sn", "Sn", "Pt", "Pt", "Pt", "Pt", "Pt", "Pt", "Pt", "Pt", "Pt", "Sn", "Sn", "Sn", "Pt", "Pt", "Pt", "Pt", "Pt", "Pt", "Pt", "Pt", "Pt", "Sn", "Sn", "Sn"], "positions_angstrom": [[-7.793, 7.795, 5.688], [-3.896, 3.898, 5.688], [-3.896, 7.795, 5.688], [-11.69, 7.795, 5.688], [0.001, 3.898, 5.688], [-5.846, 9.743, 5.5], [-1.949, 5.846, 5.5], [-5.846, 5.846, 5.5], [1.948, 1.948, 5.5], [-1.949, 1.948, 5.5], [-5.844, 9.743, 7.4], [-1.947, 5.846, 7.4], [-5.844, 5.846, 7.4], [-9.741, 9.743, 7.4], [-1.947, 1.949, 7.4], [-7.794, 9.743, 7.446], [-3.897, 5.846, 7.446], [-7.794, 5.846, 7.446], [0.0, 1.949, 7.446], [0.0, 5.846, 7.446], [-5.844, 7.794, 7.447], [-1.947, 3.897, 7.447], [-5.844, 3.897, 7.447], [-9.741, 7.794, 7.447], [1.95, 3.897, 7.447], [-7.794, 7.794, 9.417], [-3.897, 3.897, 9.417], [-3.897, 7.794, 9.417], [0.0, 0.0, 9.417], [0.0, 3.897, 9.417], [-5.846, 9.743, 9.417], [-1.949, 5.846, 9.417], [-5.846, 5.846, 9.417], [1.948, 1.948, 9.417], [-1.949, 1.948, 9.417], [-5.84, 9.749, 11.346], [-1.969, 5.828, 11.315], [-5.861, 5.853, 11.336], [1.952, 1.957, 11.328], [-1.947, 1.941, 11.343], [-7.803, 9.736, 11.388], [-3.906, 5.828, 11.356], [-7.799, 5.843, 11.342], [0.002, 1.95, 11.322], [0.001, 5.833, 11.384], [-5.844, 7.784, 11.316], [-1.96, 3.89, 11.326], [-5.858, 3.889, 11.391], [-9.748, 7.786, 11.401], [1.955, 3.898, 11.354], [-7.711, 7.81, 13.373], [-3.951, 3.836, 13.3], [-3.94, 7.776, 13.355], [-7.789, 11.767, 13.37], [-0.042, 3.865, 13.354], [-5.82, 9.605, 13.321], [-1.961, 5.779, 13.285], [-5.882, 5.92, 13.332], [1.846, 1.994, 13.314], [-1.859, 1.983, 13.341], [-5.766, 9.896, 15.191], [-2.088, 5.719, 15.119], [-5.859, 5.68, 15.224], [-9.629, 9.822, 15.15], [-2.14, 1.911, 15.253], [-7.794, 9.847, 15.136], [-3.928, 5.836, 15.085], [-7.803, 5.764, 15.189], [0.052, 1.797, 15.494], [-0.039, 5.85, 15.136], [-6.003, 7.794, 15.477], [-1.953, 3.877, 15.215], [-5.853, 3.853, 15.146], [-9.645, 7.802, 15.027], [1.877, 3.904, 15.127], [3.39, 7.968, 18.253], [-7.062, 10.503, 18.056], [-1.874, 9.292, 18.114], [0.782, 8.589, 18.168], [-5.756, 15.025, 18.186], [-4.48, 9.834, 18.077], [1.538, 5.978, 18.131], [-5.074, 12.455, 18.079], [0.129, 11.173, 18.211], [-1.111, 6.689, 18.03], [-7.672, 13.106, 17.549], [-2.502, 11.798, 17.525], [0.298, 7.016, 20.567], [-6.192, 13.52, 20.611], [-4.903, 8.349, 20.618], [-2.28, 7.718, 20.588], [2.91, 6.393, 20.624], [-3.601, 12.883, 20.587], [2.218, 8.994, 20.645], [-8.129, 11.591, 20.596], [-2.967, 10.308, 20.62], [-0.363, 9.656, 20.464], [0.961, 4.433, 20.501], [-5.556, 10.928, 20.326], [1.14, 10.106, 23.004], [-9.252, 12.704, 23.004], [-4.056, 11.404, 23.004], [-0.159, 5.559, 23.004], [-6.654, 12.054, 23.004], [-1.458, 10.755, 23.004], [-0.808, 8.157, 23.004], [-7.303, 14.652, 23.004], [-6.004, 9.456, 23.004], [1.79, 7.507, 23.004], [-4.705, 14.002, 23.004], [-3.406, 8.806, 23.004], [3.305, 7.94, 25.319], [-7.087, 10.538, 25.319], [-1.891, 9.239, 25.319], [0.707, 8.59, 25.319], [-5.788, 15.085, 25.319], [-4.489, 9.889, 25.319], [1.357, 5.992, 25.319], [-5.138, 12.487, 25.319], [0.058, 11.188, 25.319], [-1.241, 6.641, 25.319], [-7.736, 13.136, 25.319], [-2.54, 11.838, 25.319]]}, "notes_on_the_results": {"warnings": ["The ceramic's top, from which the height is taken, is at its highest O, and 0.25 Å above the bare face's. Of the atoms in its outer 1 Å, 2 of 10 O have risen by 0.23 to 0.25 Å and 5 of 10 O have sunk by 0.11 to 0.22 Å. The rest have kept their heights within 0.1 Å."]}, "run_times": ["search of a film's placings with PET-MAD (123 atoms): 167 s on 16 vCPUs (AMD EPYC).", "r²SCAN+rVV10 relaxation of a slab, 5 runs (48 to 123 atoms): 95 to 520 s each on 16 vCPUs (AMD EPYC).", "r²SCAN+rVV10 levels of a slab (123 atoms): 130 s on 16 vCPUs (Intel Xeon)."]}